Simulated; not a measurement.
{"series": "On fluorinated bixbyite In₂O₃(111), with 3.4 F per nm², a compound of Al hands one Cl to one In atom, and leaves with one of the surface's halogen atoms", "what_changes": "the ligands that stay", "about": "These values are gathered from the members' own records, and the series may have further members that aren't given here. A pair of members is compared in the methods that have both. The methods disagree on it if two put it in opposite orders, each by more than any stated margin, and it's otherwise too close to tell if one is within that margin. Signs are counted likewise. A percentage is null where the mean size is within the margin. Agreement between methods doesn't show that they're right.", "quantities": [{"quantity": "the barrier from the lowest earlier minimum on the surface to the saddle, in eV", "methods_and_checks": ["A model of a step in thermal atomic layer etching. Materials and reagents are varied systematically, so this pair needn't be a known or workable etch. A star marks what is bound to the surface. Each gas is the one written molecule, though some would condense or form dimers, as those of Al and Ga do strongly. Plane-wave PAW DFT on slabs in the DFT code, with no zero-point terms. A learned potential proposed the structures, r²SCAN+rVV10 converged them, and any other method is a single point on those. This sort missed our check against the temperatures at which chlorosilanes begin to exchange Cl for F on fluoride powders, which tests only an order. Over 14 cases, the path's highest point over the free reagent in r²SCAN+rVV10 put 16 of 22 like pairs (73%) in the measured order, where the mark was 75% and chance gives 50%. No other reagent or sort of surface was tested. Si(CH₃)₄, which doesn't react, lay above SiCl₄ on 5 of the 5 fluorides that have both values, where the mark was 5 of 6. No single step's measured barrier was found. RPBE has no dispersion term, so can put a state that dispersion binds, as it does a large adsorbed molecule, far too high. The methods' agreement is therefore also counted without it. A search with twice the effort and another seed led DFT to a highest saddle or a product over 0.1 eV lower in 8 of 28 repeated cases (by up to 1.19 eV), and to another sort of outcome in 3. On bare oxides alone, it found a lower one in 4 of 7. "], "members": [{"member": "AlCl(CH₃)₂", "note": "F* + AlCl(CH₃)₂ → Cl* + AlF(CH₃)₂. Al goes to a bridging F of the same In atom. The Al–F bond is already made at the path's start, and its forming may have a barrier. In r²SCAN+rVV10 this path's own products lie 0.4 eV above the saddle. No path was converged up to one of its minima, so a higher saddle may lie there. Its own record lists a doubt. Its saddle is very loose, or another motion's.", "r²SCAN+rVV10": 1.34, "HSE06-D3(BJ)": 1.37, "rev-vdW-DF2": 1.24, "RPBE": 1.29, "ωB97M-V": 1.3}, {"member": "AlCl₃", "note": "F* + AlCl₃ → Cl* + AlFCl₂. Al goes to a bridging F of the same In atom. The Al–F bond is already made at the path's start, and its forming may have a barrier. In r²SCAN+rVV10 this path's own products lie 0.5 eV above the saddle. No path was converged up to one of its minima, so a higher saddle may lie there. Its own record lists a doubt. It counts from the gas bound at another site. Its saddle is very loose, or another motion's.", "r²SCAN+rVV10": 1.68, "HSE06-D3(BJ)": 1.65, "rev-vdW-DF2": 1.5, "RPBE": 1.4, "ωB97M-V": 1.66}], "agreement": {"margin": 0.03, "all methods but RPBE": {"on_each_member's_sign": {"agree": 2, "disagree": 0}, "on_each_pair's_order": {"agree": 1, "disagree": 0}}, "all methods": {"on_each_member's_sign": {"agree": 2, "disagree": 0}, "on_each_pair's_order": {"agree": 1, "disagree": 0}}, "HSE06-D3(BJ) against r²SCAN+rVV10": {"on_each_member's_sign": {"agree": 2, "disagree": 0}, "on_each_pair's_order": {"agree": 1, "disagree": 0}, "mean_difference": 0.0, "mean_absolute_difference_as_percent_of_the_mean_size": 2.0, "mean_absolute_difference_in_changes_between_members_as_percent_of_their_mean_size": 17.6}, "rev-vdW-DF2 against r²SCAN+rVV10": {"on_each_member's_sign": {"agree": 2, "disagree": 0}, "on_each_pair's_order": {"agree": 1, "disagree": 0}, "mean_difference": -0.14, "mean_absolute_difference_as_percent_of_the_mean_size": 9.3, "mean_absolute_difference_in_changes_between_members_as_percent_of_their_mean_size": 23.5}, "ωB97M-V against r²SCAN+rVV10": {"on_each_member's_sign": {"agree": 2, "disagree": 0}, "on_each_pair's_order": {"agree": 1, "disagree": 0}, "mean_difference": -0.03, "mean_absolute_difference_as_percent_of_the_mean_size": 2.0, "mean_absolute_difference_in_changes_between_members_as_percent_of_their_mean_size": 5.9}, "RPBE against r²SCAN+rVV10": {"on_each_member's_sign": {"agree": 2, "disagree": 0}, "on_each_pair's_order": {"agree": 1, "disagree": 0}, "mean_difference": -0.165, "mean_absolute_difference_as_percent_of_the_mean_size": 10.9, "mean_absolute_difference_in_changes_between_members_as_percent_of_their_mean_size": 67.6}}}, {"quantity": "the largest rise on the whole way from the reactants to the products, any desorption included, in eV", "methods_and_checks": ["A model of a step in thermal atomic layer etching. Materials and reagents are varied systematically, so this pair needn't be a known or workable etch. A star marks what is bound to the surface. Each gas is the one written molecule, though some would condense or form dimers, as those of Al and Ga do strongly. Plane-wave PAW DFT on slabs in the DFT code, with no zero-point terms. A learned potential proposed the structures, r²SCAN+rVV10 converged them, and any other method is a single point on those. This sort missed our check against the temperatures at which chlorosilanes begin to exchange Cl for F on fluoride powders, which tests only an order. Over 14 cases, the path's highest point over the free reagent in r²SCAN+rVV10 put 16 of 22 like pairs (73%) in the measured order, where the mark was 75% and chance gives 50%. No other reagent or sort of surface was tested. Si(CH₃)₄, which doesn't react, lay above SiCl₄ on 5 of the 5 fluorides that have both values, where the mark was 5 of 6. No single step's measured barrier was found. RPBE has no dispersion term, so can put a state that dispersion binds, as it does a large adsorbed molecule, far too high. The methods' agreement is therefore also counted without it. A search with twice the effort and another seed led DFT to a highest saddle or a product over 0.1 eV lower in 8 of 28 repeated cases (by up to 1.19 eV), and to another sort of outcome in 3. On bare oxides alone, it found a lower one in 4 of 7. "], "members": [{"member": "AlCl(CH₃)₂", "note": "F* + AlCl(CH₃)₂ → Cl* + AlF(CH₃)₂. Al goes to a bridging F of the same In atom. The Al–F bond is already made at the path's start, and its forming may have a barrier. In r²SCAN+rVV10 this path's own products lie 0.4 eV above the saddle. No path was converged up to one of its minima, so a higher saddle may lie there. In r²SCAN+rVV10 it is the leaving molecule's desorption (with any later settling of the surface), after the exchange, from the most strongly bound state that a separate search found, into which no path was calculated. Along the path alone it's 2.28 eV. Its own record lists a doubt.", "r²SCAN+rVV10": 2.4, "HSE06-D3(BJ)": 2.41, "rev-vdW-DF2": 1.91, "RPBE": 1.29, "ωB97M-V": 2.34}, {"member": "AlCl₃", "note": "F* + AlCl₃ → Cl* + AlFCl₂. Al goes to a bridging F of the same In atom. The Al–F bond is already made at the path's start, and its forming may have a barrier. In r²SCAN+rVV10 this path's own products lie 0.5 eV above the saddle. No path was converged up to one of its minima, so a higher saddle may lie there. In r²SCAN+rVV10 it is the leaving molecule's desorption (with any later settling of the surface), after the exchange, from the most strongly bound state that was found, into which no path was calculated. Along the path alone it's 2.80 eV. Its own record lists a doubt.", "r²SCAN+rVV10": 3.0, "HSE06-D3(BJ)": 3.06, "rev-vdW-DF2": 2.47, "RPBE": 1.55, "ωB97M-V": 2.96}], "agreement": {"margin": 0.03, "all methods but RPBE": {"on_each_member's_sign": {"agree": 2, "disagree": 0}, "on_each_pair's_order": {"agree": 1, "disagree": 0}}, "all methods": {"on_each_member's_sign": {"agree": 2, "disagree": 0}, "on_each_pair's_order": {"agree": 1, "disagree": 0}}, "HSE06-D3(BJ) against r²SCAN+rVV10": {"on_each_member's_sign": {"agree": 2, "disagree": 0}, "on_each_pair's_order": {"agree": 1, "disagree": 0}, "mean_difference": 0.035, "mean_absolute_difference_as_percent_of_the_mean_size": 1.3, "mean_absolute_difference_in_changes_between_members_as_percent_of_their_mean_size": 8.3}, "rev-vdW-DF2 against r²SCAN+rVV10": {"on_each_member's_sign": {"agree": 2, "disagree": 0}, "on_each_pair's_order": {"agree": 1, "disagree": 0}, "mean_difference": -0.51, "mean_absolute_difference_as_percent_of_the_mean_size": 18.9, "mean_absolute_difference_in_changes_between_members_as_percent_of_their_mean_size": 6.7}, "ωB97M-V against r²SCAN+rVV10": {"on_each_member's_sign": {"agree": 2, "disagree": 0}, "on_each_pair's_order": {"agree": 1, "disagree": 0}, "mean_difference": -0.05, "mean_absolute_difference_as_percent_of_the_mean_size": 1.9, "mean_absolute_difference_in_changes_between_members_as_percent_of_their_mean_size": 3.3}, "RPBE against r²SCAN+rVV10": {"on_each_member's_sign": {"agree": 2, "disagree": 0}, "on_each_pair's_order": {"agree": 1, "disagree": 0}, "mean_difference": -1.28, "mean_absolute_difference_as_percent_of_the_mean_size": 47.4, "mean_absolute_difference_in_changes_between_members_as_percent_of_their_mean_size": 56.7}}}, {"quantity": "the saddle's energy from the gas, in eV", "methods_and_checks": ["A model of a step in thermal atomic layer etching. Materials and reagents are varied systematically, so this pair needn't be a known or workable etch. A star marks what is bound to the surface. Each gas is the one written molecule, though some would condense or form dimers, as those of Al and Ga do strongly. Plane-wave PAW DFT on slabs in the DFT code, with no zero-point terms. A learned potential proposed the structures, r²SCAN+rVV10 converged them, and any other method is a single point on those. This sort missed our check against the temperatures at which chlorosilanes begin to exchange Cl for F on fluoride powders, which tests only an order. Over 14 cases, the path's highest point over the free reagent in r²SCAN+rVV10 put 16 of 22 like pairs (73%) in the measured order, where the mark was 75% and chance gives 50%. No other reagent or sort of surface was tested. Si(CH₃)₄, which doesn't react, lay above SiCl₄ on 5 of the 5 fluorides that have both values, where the mark was 5 of 6. No single step's measured barrier was found. RPBE has no dispersion term, so can put a state that dispersion binds, as it does a large adsorbed molecule, far too high. The methods' agreement is therefore also counted without it. A search with twice the effort and another seed led DFT to a highest saddle or a product over 0.1 eV lower in 8 of 28 repeated cases (by up to 1.19 eV), and to another sort of outcome in 3. On bare oxides alone, it found a lower one in 4 of 7. "], "members": [{"member": "AlCl(CH₃)₂", "note": "F* + AlCl(CH₃)₂ → Cl* + AlF(CH₃)₂. Al goes to a bridging F of the same In atom. The Al–F bond is already made at the path's start, and its forming may have a barrier. In r²SCAN+rVV10 this path's own products lie 0.4 eV above the saddle. No path was converged up to one of its minima, so a higher saddle may lie there. Its own record lists a doubt. Its saddle is very loose, or another motion's.", "r²SCAN+rVV10": -1.05, "HSE06-D3(BJ)": -1.12, "rev-vdW-DF2": -0.81, "RPBE": 0.12, "ωB97M-V": -1.08}, {"member": "AlCl₃", "note": "F* + AlCl₃ → Cl* + AlFCl₂. Al goes to a bridging F of the same In atom. The Al–F bond is already made at the path's start, and its forming may have a barrier. In r²SCAN+rVV10 this path's own products lie 0.5 eV above the saddle. No path was converged up to one of its minima, so a higher saddle may lie there. Its own record lists a doubt. Its saddle is very loose, or another motion's.", "r²SCAN+rVV10": -1.16, "HSE06-D3(BJ)": -1.31, "rev-vdW-DF2": -0.88, "RPBE": 0.01, "ωB97M-V": -1.15}], "agreement": {"margin": 0.03, "all methods but RPBE": {"on_each_member's_sign": {"agree": 2, "disagree": 0}, "on_each_pair's_order": {"agree": 1, "disagree": 0}}, "all methods": {"on_each_member's_sign": {"agree": 0, "disagree": 1, "too_close_to_tell": 1}, "on_each_pair's_order": {"agree": 1, "disagree": 0}}, "HSE06-D3(BJ) against r²SCAN+rVV10": {"on_each_member's_sign": {"agree": 2, "disagree": 0}, "on_each_pair's_order": {"agree": 1, "disagree": 0}, "mean_difference": -0.11, "mean_absolute_difference_as_percent_of_the_mean_size": 10.0, "mean_absolute_difference_in_changes_between_members_as_percent_of_their_mean_size": 72.7}, "rev-vdW-DF2 against r²SCAN+rVV10": {"on_each_member's_sign": {"agree": 2, "disagree": 0}, "on_each_pair's_order": {"agree": 1, "disagree": 0}, "mean_difference": 0.26, "mean_absolute_difference_as_percent_of_the_mean_size": 23.5, "mean_absolute_difference_in_changes_between_members_as_percent_of_their_mean_size": 36.4}, "ωB97M-V against r²SCAN+rVV10": {"on_each_member's_sign": {"agree": 2, "disagree": 0}, "on_each_pair's_order": {"agree": 1, "disagree": 0}, "mean_difference": -0.01, "mean_absolute_difference_as_percent_of_the_mean_size": 1.8, "mean_absolute_difference_in_changes_between_members_as_percent_of_their_mean_size": 36.4}, "RPBE against r²SCAN+rVV10": {"on_each_member's_sign": {"agree": 0, "disagree": 1, "too_close_to_tell": 1}, "on_each_pair's_order": {"agree": 1, "disagree": 0}, "mean_difference": 1.17, "mean_absolute_difference_as_percent_of_the_mean_size": 105.9, "mean_absolute_difference_in_changes_between_members_as_percent_of_their_mean_size": 0.0}}}, {"quantity": "the adsorption energy, in eV", "methods_and_checks": ["A model of a step in thermal atomic layer etching. Materials and reagents are varied systematically, so this pair needn't be a known or workable etch. A star marks what is bound to the surface. Each gas is the one written molecule, though some would condense or form dimers, as those of Al and Ga do strongly. Plane-wave PAW DFT on slabs in the DFT code, with no zero-point terms. A learned potential proposed the structures, r²SCAN+rVV10 converged them, and any other method is a single point on those. This sort missed our check against the temperatures at which chlorosilanes begin to exchange Cl for F on fluoride powders, which tests only an order. Over 14 cases, the path's highest point over the free reagent in r²SCAN+rVV10 put 16 of 22 like pairs (73%) in the measured order, where the mark was 75% and chance gives 50%. No other reagent or sort of surface was tested. Si(CH₃)₄, which doesn't react, lay above SiCl₄ on 5 of the 5 fluorides that have both values, where the mark was 5 of 6. No single step's measured barrier was found. RPBE has no dispersion term, so can put a state that dispersion binds, as it does a large adsorbed molecule, far too high. The methods' agreement is therefore also counted without it. A search with twice the effort and another seed led DFT to a highest saddle or a product over 0.1 eV lower in 8 of 28 repeated cases (by up to 1.19 eV), and to another sort of outcome in 3. On bare oxides alone, it found a lower one in 4 of 7. "], "members": [{"member": "AlCl(CH₃)₂", "note": "F* + AlCl(CH₃)₂ → Cl* + AlF(CH₃)₂. The gas is bound as an adduct, by its Al to the surface's F. Its own record lists a doubt.", "r²SCAN+rVV10": -2.39, "HSE06-D3(BJ)": -2.49, "rev-vdW-DF2": -2.05, "RPBE": -1.17, "ωB97M-V": -2.38}, {"member": "AlCl₃", "note": "F* + AlCl₃ → Cl* + AlFCl₂. The gas is bound as an adduct, by its Al to the surface's F. Its own record lists a doubt.", "r²SCAN+rVV10": -2.84, "HSE06-D3(BJ)": -2.96, "rev-vdW-DF2": -2.38, "RPBE": -1.39, "ωB97M-V": -2.81}], "agreement": {"margin": 0.03, "all methods but RPBE": {"on_each_member's_sign": {"agree": 2, "disagree": 0}, "on_each_pair's_order": {"agree": 1, "disagree": 0}}, "all methods": {"on_each_member's_sign": {"agree": 2, "disagree": 0}, "on_each_pair's_order": {"agree": 1, "disagree": 0}}, "HSE06-D3(BJ) against r²SCAN+rVV10": {"on_each_member's_sign": {"agree": 2, "disagree": 0}, "on_each_pair's_order": {"agree": 1, "disagree": 0}, "mean_difference": -0.11, "mean_absolute_difference_as_percent_of_the_mean_size": 4.2, "mean_absolute_difference_in_changes_between_members_as_percent_of_their_mean_size": 4.4}, "rev-vdW-DF2 against r²SCAN+rVV10": {"on_each_member's_sign": {"agree": 2, "disagree": 0}, "on_each_pair's_order": {"agree": 1, "disagree": 0}, "mean_difference": 0.4, "mean_absolute_difference_as_percent_of_the_mean_size": 15.3, "mean_absolute_difference_in_changes_between_members_as_percent_of_their_mean_size": 26.7}, "ωB97M-V against r²SCAN+rVV10": {"on_each_member's_sign": {"agree": 2, "disagree": 0}, "on_each_pair's_order": {"agree": 1, "disagree": 0}, "mean_difference": 0.02, "mean_absolute_difference_as_percent_of_the_mean_size": 0.8, "mean_absolute_difference_in_changes_between_members_as_percent_of_their_mean_size": 4.4}, "RPBE against r²SCAN+rVV10": {"on_each_member's_sign": {"agree": 2, "disagree": 0}, "on_each_pair's_order": {"agree": 1, "disagree": 0}, "mean_difference": 1.33, "mean_absolute_difference_as_percent_of_the_mean_size": 51.1, "mean_absolute_difference_in_changes_between_members_as_percent_of_their_mean_size": 51.1}}}, {"quantity": "the reaction energy, in eV", "methods_and_checks": ["A model of a step in thermal atomic layer etching. Materials and reagents are varied systematically, so this pair needn't be a known or workable etch. A star marks what is bound to the surface. Each gas is the one written molecule, though some would condense or form dimers, as those of Al and Ga do strongly. Plane-wave PAW DFT on slabs in the DFT code, with no zero-point terms. A learned potential proposed the structures, r²SCAN+rVV10 converged them, and any other method is a single point on those. This sort missed our check against the temperatures at which chlorosilanes begin to exchange Cl for F on fluoride powders, which tests only an order. Over 14 cases, the path's highest point over the free reagent in r²SCAN+rVV10 put 16 of 22 like pairs (73%) in the measured order, where the mark was 75% and chance gives 50%. No other reagent or sort of surface was tested. Si(CH₃)₄, which doesn't react, lay above SiCl₄ on 5 of the 5 fluorides that have both values, where the mark was 5 of 6. No single step's measured barrier was found. RPBE has no dispersion term, so can put a state that dispersion binds, as it does a large adsorbed molecule, far too high. The methods' agreement is therefore also counted without it. A search with twice the effort and another seed led DFT to a highest saddle or a product over 0.1 eV lower in 8 of 28 repeated cases (by up to 1.19 eV), and to another sort of outcome in 3. On bare oxides alone, it found a lower one in 4 of 7. "], "members": [{"member": "AlCl(CH₃)₂", "note": "F* + AlCl(CH₃)₂ → Cl* + AlF(CH₃)₂. Its own record lists a doubt. ", "r²SCAN+rVV10": -0.6, "HSE06-D3(BJ)": -0.72, "rev-vdW-DF2": -0.61, "RPBE": -0.39, "ωB97M-V": -0.64}, {"member": "AlCl₃", "note": "F* + AlCl₃ → Cl* + AlFCl₂. Its own record lists a doubt. ", "r²SCAN+rVV10": -0.62, "HSE06-D3(BJ)": -0.73, "rev-vdW-DF2": -0.61, "RPBE": -0.4, "ωB97M-V": -0.65}], "agreement": {"margin": 0.03, "all methods but RPBE": {"on_each_member's_sign": {"agree": 2, "disagree": 0}, "on_each_pair's_order": {"agree": 0, "disagree": 0, "too_close_to_tell": 1}}, "all methods": {"on_each_member's_sign": {"agree": 2, "disagree": 0}, "on_each_pair's_order": {"agree": 0, "disagree": 0, "too_close_to_tell": 1}}, "HSE06-D3(BJ) against r²SCAN+rVV10": {"on_each_member's_sign": {"agree": 2, "disagree": 0}, "on_each_pair's_order": {"agree": 0, "disagree": 0, "too_close_to_tell": 1}, "mean_difference": -0.115, "mean_absolute_difference_as_percent_of_the_mean_size": 18.9, "mean_absolute_difference_in_changes_between_members_as_percent_of_their_mean_size": null}, "rev-vdW-DF2 against r²SCAN+rVV10": {"on_each_member's_sign": {"agree": 2, "disagree": 0}, "on_each_pair's_order": {"agree": 0, "disagree": 0, "too_close_to_tell": 1}, "mean_difference": 0.0, "mean_absolute_difference_as_percent_of_the_mean_size": 1.6, "mean_absolute_difference_in_changes_between_members_as_percent_of_their_mean_size": null}, "ωB97M-V against r²SCAN+rVV10": {"on_each_member's_sign": {"agree": 2, "disagree": 0}, "on_each_pair's_order": {"agree": 0, "disagree": 0, "too_close_to_tell": 1}, "mean_difference": -0.035, "mean_absolute_difference_as_percent_of_the_mean_size": 5.7, "mean_absolute_difference_in_changes_between_members_as_percent_of_their_mean_size": null}, "RPBE against r²SCAN+rVV10": {"on_each_member's_sign": {"agree": 2, "disagree": 0}, "on_each_pair's_order": {"agree": 0, "disagree": 0, "too_close_to_tell": 1}, "mean_difference": 0.215, "mean_absolute_difference_as_percent_of_the_mean_size": 35.2, "mean_absolute_difference_in_changes_between_members_as_percent_of_their_mean_size": null}}}]}